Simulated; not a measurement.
{"formula": "Li2BaMg(PO4)2", "space_group": "P-3", "property": "electric field gradients and quadrupole couplings", "method": {"name": "r²SCAN", "program": "dft", "known_error": "In our tests on 74 crystals, 83 quadrupole couplings of various elements lay typically 10% from the measured ones, and within 25% four times in five, though small ones can be far off."}, "notes": ["The gradients are for atoms at rest. Vzz is the tensor's principal value of largest size. A coupling is the size of eQVzz/h, for the isotope's tabulated quadrupole moment Q (Stone, IAEA, INDC(NDS)-0833, 2021). A site's number counts its element's sites in the structure's order.", "The remaining notes are on the crystal's structure and ground state.", "The gap in r²SCAN is typically 20 to 30% too narrow, by our tests."], "values": {"sites": {"Li": {"Vzz_1e21_V_per_m2": 0.083, "asymmetry": 0.0, "isotope": "7Li", "quadrupole_coupling_size_MHz": 0.081, "highest_NQR_line_MHz": 0.04}, "Ba": {"Vzz_1e21_V_per_m2": -3.07, "asymmetry": 0.0, "isotope": "137Ba", "quadrupole_coupling_size_MHz": 17.5, "highest_NQR_line_MHz": 8.76}, "Mg": {"Vzz_1e21_V_per_m2": -0.11, "asymmetry": 0.0, "Vzz_axis": "along c", "isotope": "25Mg", "quadrupole_coupling_size_MHz": 0.531, "highest_NQR_line_MHz": 0.159}, "P": {"Vzz_1e21_V_per_m2": -0.41, "asymmetry": 0.0}, "O1": {"Vzz_1e21_V_per_m2": 8.62, "asymmetry": 0.0, "isotope": "17O", "quadrupole_coupling_size_MHz": 5.34, "highest_NQR_line_MHz": 1.6}, "O2": {"Vzz_1e21_V_per_m2": 8.65, "asymmetry": 0.19, "isotope": "17O", "quadrupole_coupling_size_MHz": 5.35, "highest_NQR_line_MHz": 1.59}}}, "structure": {"cell": {"a": 5.04, "c": 7.069}, "sites": [["Li", "2d", "1/3", "2/3", 0.2608], ["Ba", "1a", 0, 0, 0], ["Mg", "1b", 0, 0, 0.5], ["P", "2d", "1/3", "2/3", 0.7495], ["O", "2d", "1/3", "2/3", 0.9671], ["O", "6g", 0.0615, 0.3599, 0.6795]], "relaxed_in": "r²SCAN", "starting_structure": "a calculated one from the Materials Project"}, "ground_state": {"method": "r²SCAN", "program": "dft", "energy_above_hull_meV_per_atom": 0, "magnetic_order": "none"}, "run_times": {"this_property": ["r²SCAN single point with electric field gradients (14 atoms, 288 k-points): 10 s on 4 vCPUs (AMD EPYC)."]}}